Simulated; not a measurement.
{"series": "Core levels after adsorption of the radicals CH3, NH2, OH and F on bare RuAl(110)", "what_changes": "the element", "about": "These values are gathered from the members' own records, and the series may have further members that aren't given here. A pair of members is compared in the methods that have both. The methods disagree on it if two put it in opposite orders, each by more than any stated margin, and it's otherwise too close to tell if one is within that margin. Signs are counted likewise. A percentage is null where the mean size is within the margin. Agreement between methods doesn't show that they're right.", "quantities": [{"quantity": "shift from the substrate's own line, of a surface atom that the species has changed, in eV", "methods_and_checks": ["Plane-wave PAW DFT in VASP 6.6.1, as the difference of total energies with and without a core hole, corrected on a surface for the hole's periodic images. Each functional takes the same structure, which r²SCAN+rVV10 in our DFT code relaxed, mostly from a learned potential's proposal. Each element's binding energies are tied to one measured line, so the functionals' agreement on their size shows little, and it's their changes between members that test them. The runs have a frozen core, and on our test molecules r²SCAN's 2p shifts of Al, Si, P and S were on average 6 to 7% larger than all-electron PySCF's, by up to 0.6 eV, and some metals' were off by as large a share or more. A small shift whose initial- and final-state parts nearly cancel can be off by a larger one. A member with unlike atoms of an element gives the sort that its note names. Unless the quantity names an element, that atom can be of another element from one member to the next, as the one that binds comes first. Outside metals each face has its own zero, its vacuum level, so a change of binding energy between faces includes that of their potentials, and spectra wouldn't show it as it stands. Members can differ in their site and coverage, and their own records have the known errors."], "members": [{"member": "CH3", "note": "3d5/2 of surface Ru bonded to 6 Al and 4 Ru, and to C of the species; its sort is unchecked against measurements", "r²SCAN": 0.09, "RPBE": 0.08, "PBEsol": 0.09}, {"member": "NH2", "note": "3d5/2 of surface Ru bonded to 6 Al and 4 Ru, and to N of the species; its sort is unchecked against measurements", "r²SCAN": 0.39, "RPBE": 0.34, "PBEsol": 0.35}, {"member": "OH", "note": "3d5/2 of surface Ru bonded to 6 Al and 4 Ru, and to O of the species; its sort is unchecked against measurements", "r²SCAN": -0.01, "RPBE": -0.03, "PBEsol": 0.0}, {"member": "F", "note": "3d5/2 of surface Ru bonded to 6 Al and 4 Ru, and to F of the species; its sort is unchecked against measurements", "r²SCAN": -0.15, "RPBE": -0.15, "PBEsol": -0.12}], "agreement": {"margin": 0.1, "all methods": {"on_each_member's_sign": {"agree": 2, "disagree": 0, "too_close_to_tell": 2}, "on_each_pair's_order": {"agree": 5, "disagree": 0, "too_close_to_tell": 1}}, "RPBE against r²SCAN": {"on_each_member's_sign": {"agree": 2, "disagree": 0, "too_close_to_tell": 2}, "on_each_pair's_order": {"agree": 5, "disagree": 0, "too_close_to_tell": 1}, "mean_difference": -0.02, "mean_absolute_difference_as_percent_of_the_mean_size": 12.5, "mean_absolute_difference_in_changes_between_members_as_percent_of_their_mean_size": 9.3}, "PBEsol against r²SCAN": {"on_each_member's_sign": {"agree": 2, "disagree": 0, "too_close_to_tell": 2}, "on_each_pair's_order": {"agree": 5, "disagree": 0, "too_close_to_tell": 1}, "mean_difference": 0.0, "mean_absolute_difference_as_percent_of_the_mean_size": 12.5, "mean_absolute_difference_in_changes_between_members_as_percent_of_their_mean_size": 12.8}}}]}